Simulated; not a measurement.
{"series": "Cd on Ba's site in different crystals", "what_changes": "the host, in order of its band gap", "about": "These values are gathered from the members' own records, and the series may have further members that aren't given here. A pair of members is compared in the methods that have both. The methods disagree on it if two put it in opposite orders, each by more than any stated margin, and it's otherwise too close to tell if one is within that margin. Signs are counted likewise. A percentage is null where the mean size is within the margin. Agreement between methods doesn't show that they're right.", "quantities": [{"quantity": "the donor level, at which it stops being positive, in eV below the conduction-band bottom", "methods_and_checks": ["Each member is one guest atom in a supercell at one k-point, corrected for the cell's size, and usually by a larger cell in r²SCAN, which in narrow gaps has four. With VASP its structures were searched for in PBEsol and relaxed in r²SCAN, with rVV10 where that is named. The hybrids HSE06 and DD-RSH-CAM, in our DFT code, start mainly from those and from each other's, and r²SCAN's levels are set against HSE06's band edges, so the three aren't independent. Spin–orbit coupling is left out. Where an element has several sites, members may be on different ones. A value that isn't settled is left out, and the members' own records have further doubts. On 104 measured levels r²SCAN was 14% of the gap off on average, which passed our mark. It missed on 3d metals on a site and in Ge. On 105 measured levels HSE06 was 13% of the gap off on average, which passed our mark. It missed on 3d metals on a site, on interstitials and in Ge. On 98 measured levels DD-RSH-CAM was 16% of the gap off on average, which passed our mark. It missed on 3d metals on a site, on interstitials, in Ge, on single acceptors, on interstitial hydrogen and on 3d metals. The tests of the method as it's run here weren't blind: the calculation, and our rules for which values count, were refined after results on those cases had been seen, though nothing was fitted to them. In earlier blind tests against measurement, all three passed our mark on hydrogen and missed it on single donors, and r²SCAN passed it on 3d metals and missed it on single acceptors. A level in the gap is never negative, so the tally of signs says nothing here."], "members": [{"member": "BaTiO3 (P4mm)", "note": "It is (+2/0) in each method. The host is probably unstable at 0 K.", "r²SCAN": 2.76, "HSE06": 2.69, "DD-RSH-CAM": 3.08}, {"member": "BaTiO3 (R3m)", "note": "It is (+2/0) in each method.", "r²SCAN": 3.22, "HSE06": 3.19, "DD-RSH-CAM": 3.58}], "agreement": {"margin": 0.05, "all methods": {"on_each_member's_sign": {"agree": 2, "disagree": 0}, "on_each_pair's_order": {"agree": 1, "disagree": 0}}, "HSE06 against r²SCAN": {"on_each_member's_sign": {"agree": 2, "disagree": 0}, "on_each_pair's_order": {"agree": 1, "disagree": 0}, "mean_difference": -0.05, "mean_absolute_difference_as_percent_of_the_mean_size": 1.7, "mean_absolute_difference_in_changes_between_members_as_percent_of_their_mean_size": 8.7}, "DD-RSH-CAM against r²SCAN": {"on_each_member's_sign": {"agree": 2, "disagree": 0}, "on_each_pair's_order": {"agree": 1, "disagree": 0}, "mean_difference": 0.34, "mean_absolute_difference_as_percent_of_the_mean_size": 11.4, "mean_absolute_difference_in_changes_between_members_as_percent_of_their_mean_size": 8.7}}}, {"quantity": "formation energy from the elements at 0 K, with the Fermi level in mid-gap, in eV", "methods_and_checks": ["The guest comes from its element at 0 K, and any atom that it replaces returns to its own, so no compound limits their chemical potentials. The Fermi level is in the middle of HSE06's gap, and each method has its own lowest charge there. The elements have r²SCAN's structures and magnetic orders in each method, but for weak moments and moves worth under 0.05 eV, and any change that r²SCAN found in a larger supercell is added in each. Unless it's noted otherwise, the r²SCAN and rev-vdW-DF2 values are VASP's, shifted by our DFT code's difference from it on single points in r²SCAN. The HSE06 value comes from the same code and supercells as its levels, with no dispersion forces. The rev-vdW-DF2 value comes from single points in VASP on r²SCAN's structures and spins, at each charge within 0.5 eV of the lowest in r²SCAN. HSE06's and rev-vdW-DF2's formation energies haven't been checked against measurements."], "members": [{"member": "BaTiO3 (P4mm)", "note": "The host is probably unstable at 0 K.", "r²SCAN": 5.14, "HSE06": 5.02, "rev-vdW-DF2": 5.31}, {"member": "BaTiO3 (R3m)", "r²SCAN": 5.33, "HSE06": 5.31, "rev-vdW-DF2": 5.47}], "agreement": {"margin": 0.1, "all methods": {"on_each_member's_sign": {"agree": 2, "disagree": 0}, "on_each_pair's_order": {"agree": 1, "disagree": 0}}, "HSE06 against r²SCAN": {"on_each_member's_sign": {"agree": 2, "disagree": 0}, "on_each_pair's_order": {"agree": 1, "disagree": 0}, "mean_difference": -0.07, "mean_absolute_difference_as_percent_of_the_mean_size": 1.3, "mean_absolute_difference_in_changes_between_members_as_percent_of_their_mean_size": 52.6}, "rev-vdW-DF2 against r²SCAN": {"on_each_member's_sign": {"agree": 2, "disagree": 0}, "on_each_pair's_order": {"agree": 1, "disagree": 0}, "mean_difference": 0.155, "mean_absolute_difference_as_percent_of_the_mean_size": 3.0, "mean_absolute_difference_in_changes_between_members_as_percent_of_their_mean_size": 15.8}}}]}